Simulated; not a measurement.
{"property": "hyperfine couplings of a paramagnetic defect, as ESR and ENDOR would see them", "host": "bixbyite In₂O₃", "formula": "In2O3", "defect": "Mg on a site of In next to Si on a site of In", "symbol": "Mg_In–Si_In", "charge": 1, "spin_S": "1/2", "lies_on": "site 1 of In's 2 kinds (6 O at a mean 2.18 Å in the crystal) and site 2 of In's 2 kinds (6 O at a mean 2.19 Å in the crystal)", "method": "Every coupling is calculated by DFT, and not measured, in the plane-wave PAW program VASP 6.6.1 (a patched build), with the tensors as in Szász, Hornos, Marsman and Gali (Phys. Rev. B 88, 075202). Each is under its method's name: the screened hybrid HSE06; DD-PBE0, an unscreened hybrid with a share of 1/ε∞ = 0.232 of exact exchange (with ε∞ from r²SCAN in our DFT code); the meta-GGA r²SCAN; or the GGA PBEsol. With less exact exchange a trapped carrier tends to spread further. The cell has 160 sites, on r²SCAN's lattice from our DFT code, with the Γ point alone, a cutoff of 405 eV and the PAW files In_d, Mg_pv, O and Si_GW. The starting structure and the spin came from an earlier search over sites, shapes and spins, in r²SCAN and HSE06 in our DFT code. HSE06 relaxed it at that spin, aiming at forces under 0.05 eV/Å. Each method was then made self-consistent at that one structure and spin, from HSE06's orbitals. The contact term includes VASP's perturbative term for the core's polarisation at O, which VASP finds with a GGA's potential in every method. It leaves out the frozen core's polarisation at In, Mg and Si. The calculation is scalar-relativistic, with no spin–orbit coupling, and so has no g shift and no orbital term. It has no vibrations either. Nuclear spins, moments and abundances are from EasySpin's table, after Stone (IAEA INDC(NDS)-0658 and 0650).", "lab_check": "For nuclei other than transition-metal guests' own, the method passed its check against 73 measured couplings of 45 centres: HSE06's median error in a coupling's size was 7%, with 65 within 30%. DD-PBE0's was 7%, r²SCAN's 10% and PBEsol's 19%. HSE06's median error in 16 measured quadrupole couplings' sizes was 8%, and 58 of 71 centres had the point group of their source's model. Signs weren't checked, and many of the measured values were read from abstracts or from others' tables. Another 8 measured centres have no finished calculation.", "known_error": "In tests in HSE06 on a few centres, the largest coupling of the atom with the most spin changed by up to 7% in a cell twice as large (5 centres, in SiC, AlN, Si₃N₄ and HfO₂), by up to 3% with a higher cutoff and finer grids (9 centres), and by under 1% when relaxed further (10). In the first two of those tests, weaker couplings changed by up to 11% and 6%. All of those were at the Γ point. For five more centres in smaller cells of InGaZnO₄, In₂O₃ and ZnO, three of them at a mean-value point, the higher cutoff and finer grids changed none by over 4%. In narrower gaps the spin reaches further, and the errors are larger: for Se⁺ in Si, in PBEsol, 512 sites on a mesh changed the nearest Si's coupling by about 20%, and a weaker one by over a factor of two. Each PAW file was tested on a few small radicals or free ions, against all-electron X2C in PySCF in the same functional, with the coupling's operator by our own code. Each isotope below has VASP's error in a for the worst test with s-like spin, and for the worst with pure p or d spin, whose a comes from polarisation alone, where there was such a test. Those errors are percentages of the all-electron HSE06 value, and a positive one lies on the side away from zero. With p or d spin, much of r²SCAN's and PBEsol's difference from HSE06 in a is this error in the core's treatment, so b and the atoms' spins compare the functionals more fairly. The field gradients weren't tested in that way. Quadrupole couplings of B, Zn, Ga, Ge and In may be somewhat off. Searching 61 defects again, with three times the random moves, found a lower state at 7 of their 183 stable charges (4%).", "definitions": "Couplings are for H = S·A·I, with the state's whole spin S, and include the sign of the isotope's magnetic moment. The isotropic part a is the contact term. The axial part b is half of the dipolar principal value of largest size, so an axial tensor has a + 2b along its axis and a − b across it. At g = 2, 28.0 MHz splits a line by 1 mT. Vzz is the electric field gradient's principal value of largest size, and η is |Vxx − Vyy|/|Vzz|. In the methods other than HSE06, b and Vzz are from the principal values whose axes lie nearest to HSE06's. An atom's spin is the net spin, in electrons, of all the space that is nearer to it than to any other atom, so a vacancy's is shared among its neighbours. The parts by angular momentum are those within its PAW sphere, which misses much of a diffuse orbital and can take in some of a neighbour's. Places are in Å from the defect's middle. They and the axes are in the Cartesian frame of the primitive cell below. A small v is a vacancy.", "notes": ["The search met a lower state, at this charge or another, in which the host had rearranged further or another defect had formed. That state wasn't taken as a start."], "structure_in_HSE06": {"in_words": "One Si lies 0.34 Å from a 6-fold site of In, with 4 O at 1.66 to 1.70 Å. One Mg lies on a 6-fold site of In, with 6 O at 2.06 to 2.62 Å. Those two atoms are 3.71 Å apart.", "atoms_as_element_x_y_z_spin": ["Si -1.32 -0.04 -1.30 -0.01", "Mg 1.32 0.04 1.30 0.00", "O -0.53 -1.02 -0.21 0.03", "O -2.39 -0.88 -2.29 0.00", "O -0.48 1.04 -2.27 0.06", "O -2.34 0.88 -0.31 0.00", "O 2.64 1.34 2.20 0.01", "O 2.15 -1.40 2.55 0.00", "O 2.47 -0.94 -0.18 0.00", "O 0.48 1.59 0.10 0.87", "O -0.13 0.94 2.62 0.00", "O 0.33 -1.60 -2.73 0.00"]}, "spin_on_all_atoms_by_element": {"HSE06": {"In": -0.02, "Mg": 0.0, "O": 1.03, "Si": -0.01}, "DD-PBE0": {"In": -0.02, "Mg": 0.0, "O": 1.03, "Si": -0.01}, "r²SCAN": {"In": -0.02, "Mg": -0.01, "O": 1.03, "Si": -0.01}, "PBEsol": {"In": -0.01, "Mg": 0.0, "O": 1.02, "Si": 0.0}}, "isotopes": {"²⁹Si": {"I": "1/2", "γ/2π_MHz/T": -8.465, "natural_abundance_percent": 4.6832, "tests_on_radicals": {"with s-like spin": {"all_electron_a_in_HSE06_MHz": -416, "VASP's_error_percent": {"HSE06": 1, "r²SCAN": -5, "PBEsol": 2}}, "with pure p spin": {"all_electron_a_in_HSE06_MHz": -145, "VASP's_error_percent": {"HSE06": 3, "r²SCAN": -15, "PBEsol": 8}}, "VASP's_error_in_b_in_HSE06_percent": -1}}, "²⁵Mg": {"I": "5/2", "γ/2π_MHz/T": -2.608, "Q_barn": 0.199, "natural_abundance_percent": 10.0, "tests_on_radicals": {"with s-like spin": {"all_electron_a_in_HSE06_MHz": -177, "VASP's_error_percent": {"HSE06": 0, "r²SCAN": -6, "PBEsol": 0}}, "VASP's_error_in_b_in_HSE06_percent": 1}}, "¹⁷O": {"I": "5/2", "γ/2π_MHz/T": -5.774, "Q_barn": -0.0256, "natural_abundance_percent": 0.038, "tests_on_radicals": {"with s-like spin": {"all_electron_a_in_HSE06_MHz": -275, "VASP's_error_percent": {"HSE06": 3, "r²SCAN": 15, "PBEsol": 6}}, "with pure p spin": {"all_electron_a_in_HSE06_MHz": -58.8, "VASP's_error_percent": {"HSE06": 5, "r²SCAN": 69, "PBEsol": 19}}, "VASP's_error_in_b_in_HSE06_percent": 2}}, "¹¹⁵In": {"I": "9/2", "γ/2π_MHz/T": 9.386, "Q_barn": 0.77, "natural_abundance_percent": 95.71, "tests_on_radicals": {"with s-like spin": {"all_electron_a_in_HSE06_MHz": 3007, "VASP's_error_percent": {"HSE06": -3, "r²SCAN": 0, "PBEsol": 1}}, "with pure p spin": {"all_electron_a_in_HSE06_MHz": -489, "VASP's_error_percent": {"HSE06": -3, "r²SCAN": 2, "PBEsol": -2}}, "VASP's_error_in_b_in_HSE06_percent": 0}}}, "about_the_shells": "No symmetry was imposed on the runs. The approximate point group has those of the crystal's operations that keep the nearby atoms within 0.07 Å (0.2 Å in a flexible network, if its bonds match), and the main spins and their couplings within 15%, in HSE06 or on a mesh if one was run. Spins and tensors are averaged over it, since the supercell and its k-point often have less symmetry than the defect. Where they split like nuclei by more than that, the group found is too low. A shell is the nuclei of one element that lie about as far from the defect's middle and whose principal values match within about 5% of the largest, by symmetry or by chance. Its values are their mean, and its place, neighbours and axis are those of one of them. Only the defect's own atoms, those with the most spin and the most strongly coupled are given, and none that lies nearly as close to the defect's image in the next cell. The values are for one frozen structure, whose spin can be gathered on fewer atoms than ESR finds. A real centre that hops or tunnels between like distortions shows their average, and one on another of the host's sites may differ.", "approximate_point_group": "C1", "shells": [{"nucleus": "²⁹Si", "count": 1, "role": "the defect's own", "place_Å": "-1.32 -0.04 -1.30", "from_the_nearest_atom_with_the_most_spin_Å": 2.81, "neighbours": "4 O at 1.66 to 1.70 Å", "spin_on_each_atom": {"HSE06": -0.005, "DD-PBE0": -0.005, "r²SCAN": -0.005, "PBEsol": -0.004}, "spin_in_its_sphere_in_HSE06": {"p": -0.002, "d": -0.001}, "isotropic_a_MHz": {"HSE06": 3.29, "DD-PBE0": 3.24, "r²SCAN": 3.94, "PBEsol": 5.2}, "axial_b_MHz": {"HSE06": -0.4, "DD-PBE0": -0.41, "r²SCAN": -0.41, "PBEsol": -0.47}, "principal_values_in_HSE06_MHz": [3.79, 3.6, 2.48], "axis_of_b_in_HSE06": "0.65 0.60 0.47"}, {"nucleus": "²⁵Mg", "count": 1, "role": "the defect's own", "place_Å": "1.32 0.04 1.30", "from_the_nearest_atom_with_the_most_spin_Å": 2.13, "neighbours": "5 O at 2.06 to 2.15 Å", "spin_on_each_atom": {"HSE06": -0.004, "DD-PBE0": -0.004, "r²SCAN": -0.005, "PBEsol": -0.004}, "spin_in_its_sphere_in_HSE06": {"s": -0.001, "p": -0.001}, "isotropic_a_MHz": {"HSE06": 2.34, "DD-PBE0": 2.31, "r²SCAN": 2.24, "PBEsol": 2.15}, "axial_b_MHz": {"HSE06": -0.27, "DD-PBE0": -0.27, "r²SCAN": -0.21, "PBEsol": -0.2}, "principal_values_in_HSE06_MHz": [2.62, 2.6, 1.8], "axis_of_b_in_HSE06": "-0.39 0.76 -0.52", "quadrupole_coupling_eQVzz/h_MHz": {"HSE06": 8.0, "DD-PBE0": 7.98, "r²SCAN": 7.75, "PBEsol": 7.99}, "η_in_HSE06": 0.59}, {"nucleus": "¹⁷O", "count": 1, "role": "the one with the most spin in HSE06", "place_Å": "0.48 1.59 0.10", "neighbours": "1 Mg at 2.13 Å and 2 In at 2.13 to 2.24 Å", "spin_on_each_atom": {"HSE06": 0.866, "DD-PBE0": 0.859, "r²SCAN": 0.79, "PBEsol": 0.637}, "spin_in_its_sphere_in_HSE06": {"s": 0.013, "p": 0.696}, "isotropic_a_MHz": {"HSE06": -49.2, "DD-PBE0": -47.8, "r²SCAN": -96.3, "PBEsol": -25.4}, "core's_part_of_a_in_HSE06_MHz": 111, "axial_b_MHz": {"HSE06": -128, "DD-PBE0": -128, "r²SCAN": -119, "PBEsol": -93.7}, "principal_values_in_HSE06_MHz": [-306, 80.3, 78.2], "axis_of_b_in_HSE06": "0.51 0.64 0.58", "quadrupole_coupling_eQVzz/h_MHz": {"HSE06": -13.7, "DD-PBE0": -13.6, "r²SCAN": -12.2, "PBEsol": -8.51}, "η_in_HSE06": 0.17}, {"nucleus": "¹¹⁵In", "count": 1, "place_Å": "1.23 2.51 -1.67", "from_the_nearest_atom_with_the_most_spin_Å": 2.13, "neighbours": "6 O at 2.13 to 2.34 Å", "spin_on_each_atom": {"HSE06": -0.009, "DD-PBE0": -0.009, "r²SCAN": -0.009, "PBEsol": -0.008}, "spin_in_its_sphere_in_HSE06": {"s": -0.005, "p": -0.008, "d": -0.001}, "isotropic_a_MHz": {"HSE06": -126, "DD-PBE0": -124, "r²SCAN": -125, "PBEsol": -134}, "axial_b_MHz": {"HSE06": -2.8, "DD-PBE0": -2.75, "r²SCAN": -2.93, "PBEsol": -2.43}, "principal_values_in_HSE06_MHz": [-131, -125, -121], "quadrupole_coupling_eQVzz/h_MHz": {"HSE06": 73.6, "DD-PBE0": 74.1, "r²SCAN": 77.6, "PBEsol": 89.2}, "η_in_HSE06": 0.62}, {"nucleus": "¹¹⁵In", "count": 1, "place_Å": "-1.33 2.18 1.29", "from_the_nearest_atom_with_the_most_spin_Å": 2.24, "neighbours": "6 O at 2.12 to 2.29 Å", "spin_on_each_atom": {"HSE06": -0.005, "DD-PBE0": -0.005, "r²SCAN": -0.005, "PBEsol": -0.004}, "spin_in_its_sphere_in_HSE06": {"s": -0.003, "p": -0.005}, "isotropic_a_MHz": {"HSE06": -64.4, "DD-PBE0": -63.2, "r²SCAN": -64.2, "PBEsol": -69.2}, "axial_b_MHz": {"HSE06": -2.58, "DD-PBE0": -2.53, "r²SCAN": -2.61, "PBEsol": -2.23}, "principal_values_in_HSE06_MHz": [-69.6, -62.2, -61.5], "axis_of_b_in_HSE06": "-0.63 0.23 0.74", "quadrupole_coupling_eQVzz/h_MHz": {"HSE06": 165, "DD-PBE0": 164, "r²SCAN": 150, "PBEsol": 138}, "η_in_HSE06": 0.55}, {"nucleus": "¹⁷O", "count": 1, "place_Å": "-0.48 1.04 -2.27", "from_the_nearest_atom_with_the_most_spin_Å": 2.62, "neighbours": "1 Si at 1.68 Å and 1 In at 2.34 Å", "spin_on_each_atom": {"HSE06": 0.061, "DD-PBE0": 0.063, "r²SCAN": 0.078, "PBEsol": 0.103}, "spin_in_its_sphere_in_HSE06": {"s": 0.001, "p": 0.056}, "isotropic_a_MHz": {"HSE06": -6.3, "DD-PBE0": -5.88, "r²SCAN": -9.23, "PBEsol": -2.83}, "core's_part_of_a_in_HSE06_MHz": 9.38, "axial_b_MHz": {"HSE06": -11.2, "DD-PBE0": -11.5, "r²SCAN": -13.7, "PBEsol": -16.6}, "principal_values_in_HSE06_MHz": [-28.8, 5.08, 4.82], "axis_of_b_in_HSE06": "0.41 0.25 0.88", "quadrupole_coupling_eQVzz/h_MHz": {"HSE06": -4.18, "DD-PBE0": -4.14, "r²SCAN": -3.89, "PBEsol": -3.51}, "η_in_HSE06": 0.51}, {"nucleus": "¹⁷O", "count": 1, "place_Å": "2.18 3.64 -0.13", "from_the_nearest_atom_with_the_most_spin_Å": 2.67, "neighbours": "4 In at 2.13 to 2.23 Å", "spin_on_each_atom": {"HSE06": 0.037, "DD-PBE0": 0.038, "r²SCAN": 0.055, "PBEsol": 0.073}, "spin_in_its_sphere_in_HSE06": {"s": 0.001, "p": 0.035}, "isotropic_a_MHz": {"HSE06": -4.79, "DD-PBE0": -4.53, "r²SCAN": -7.11, "PBEsol": -1.61}, "core's_part_of_a_in_HSE06_MHz": 5.87, "axial_b_MHz": {"HSE06": -7.28, "DD-PBE0": -7.49, "r²SCAN": -10.1, "PBEsol": -12.2}, "principal_values_in_HSE06_MHz": [-19.4, 2.73, 2.25], "axis_of_b_in_HSE06": "0.65 0.71 -0.29", "quadrupole_coupling_eQVzz/h_MHz": {"HSE06": 0.85, "DD-PBE0": 0.83, "r²SCAN": 0.5, "PBEsol": 0.0}, "η_in_HSE06": 0.86}, {"nucleus": "¹¹⁵In", "count": 1, "place_Å": "3.40 5.06 -1.33", "from_the_nearest_atom_with_the_most_spin_Å": 4.76, "neighbours": "6 O at 2.13 to 2.23 Å", "spin_on_each_atom": {"HSE06": 0.001, "DD-PBE0": 0.001, "r²SCAN": 0.001, "PBEsol": 0.002}, "spin_in_its_sphere_in_HSE06": {"s": -0.001, "d": 0.001}, "isotropic_a_MHz": {"HSE06": -14.9, "DD-PBE0": -14.7, "r²SCAN": -24.3, "PBEsol": -29.3}, "axial_b_MHz": {"HSE06": 1.21, "DD-PBE0": 1.27, "r²SCAN": 1.72, "PBEsol": 2.38}, "principal_values_in_HSE06_MHz": [-16.1, -16.0, -12.5], "axis_of_b_in_HSE06": "0.60 0.63 -0.50", "quadrupole_coupling_eQVzz/h_MHz": {"HSE06": 113, "DD-PBE0": 113, "r²SCAN": 108, "PBEsol": 108}, "η_in_HSE06": 0.82}], "agreement_between_methods": {"about": "Each is against HSE06. The overlap is 1 − Σ|s − s′|/Σ(|s| + |s′|) over all atoms, and is 1 where their spins are the same. The counts and the mean are over the shells above that have a principal value of 5 MHz or more in HSE06, and the mean is of the changes' sizes, in the principal value whose axis lies nearest to that of HSE06's largest. DD-PBE0 has nearly HSE06's share of exact exchange in this host, so their agreement is little test.", "DD-PBE0": {"overlap_of_the_atoms'_spins": 0.99, "shells_with_the_same_sign_of_a": "6 of 6", "same_strongest_shell": true, "mean_change_in_the_largest_principal_value_percent": 1}, "r²SCAN": {"overlap_of_the_atoms'_spins": 0.93, "shells_with_the_same_sign_of_a": "6 of 6", "same_strongest_shell": true, "mean_change_in_the_largest_principal_value_percent": 23}, "PBEsol": {"overlap_of_the_atoms'_spins": 0.78, "shells_with_the_same_sign_of_a": "6 of 6", "same_strongest_shell": true, "mean_change_in_the_largest_principal_value_percent": 33}}, "host_crystal": {"space_group": "Ia-3", "primitive_cell_Å": ["5.0785 5.0785 5.0785", "5.0785 -5.0785 -5.0785", "-5.0785 5.0785 -5.0785"], "supercell_matrix": [[-1, 1, 0], [-1, -1, -2], [-1, -2, -1]], "nearest_image_Å": 14.4}, "run_times": ["a rough start in PBEsol or PBEsol+U, an HSE06 relaxation, and the couplings in HSE06 and then in the three other methods, in VASP (160 atoms): 5,255 s on 32 vCPUs (AMD EPYC)."]}